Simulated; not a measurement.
{"property": "core-level binding energies and their shifts (XPS)", "surface": "bare Cu(111)", "species": "Fe(CO)5 (pentacarbonyliron), after a reaction on the surface. It is split into C4FeO4 (bonded to the surface's Cu) and CO (bonded to the surface's Cu). Within the adsorbate 1 Fe–C bond opened.", "structure_from": "r²SCAN+rVV10 in our DFT code relaxed it, after a search with a learned potential. That search was for the whole adsorbate and met this product on the way, so other products may lie lower, and the barrier to it wasn't calculated. In that functional it lies at -1.85 eV from the clean slab and the free adsorbate.", "series": ["Core levels of the products of the adsorption of the metal carbonyls on bare Cu(111), changing the metal", "Core levels of the products of the adsorption of compounds of Fe on bare Cu(111), changing the ligands", "Core levels of the products of the adsorption of Fe(CO)5 on the metals, nitrides and oxides that meet in selective deposition, changing the surface"], "slab": "The slab was cut from the bulk crystal, with 4 atomic layers. The lowest 2 are held at the bulk's places. Here its cell has 64 Cu, Fe, 5 C and 5 O in all, on 0.88 nm², which makes 1.14 of the added species per nm².", "definition": "A binding energy is the energy that takes one electron out of that atom's core shell, with the other electrons relaxed and the nuclei held, as in the main line of an X-ray photoelectron spectrum (XPS). It counts from the Fermi level. For a shift from a gas, the clean face's work function is added. A shift is this line less the other, so that a positive one is a higher binding energy. Its initial-state part is the change in the depth of the shell's Kohn–Sham level without a hole, and its final-state part is the rest, which is negative where the hole is better screened. Satellites, multiplets and vibrations are left out.", "method": "Plane-wave PAW DFT in VASP 6.6.1, in r²SCAN, RPBE and PBEsol, all on that one structure, with a cutoff of 450 eV, real-space projectors, Gaussian smearing of 0.15 eV, a shifted 4×4 mesh, and the Coulomb kernel cut off across the vacuum. The PAW files are Cu, Fe_sv_GW, C and O. Each energy is the difference of two self-consistent total energies, with and without the hole (ΔSCF). The hole is spherical and has no spin, and the rest of the core is frozen. The runs have no spin. The electron goes to the Fermi level. Our own classical correction, for a charge and its mirror image with the calculated dipole, takes out the repulsion of the hole's periodic images. Charges are Bader's, from critic2, and count the hole's own. They're only a rough guide to a shift, since a hole makes its atom's basin swell, and the border between two atoms of one element moves easily. So a species' gain of Bader electrons overstates what the hole draws from the slab, most of all where its atom is bonded to the surface. A bond here is a distance within about 0.4 Å of the sum of two covalent radii.", "scale": "The calculation gives only differences, so each functional is made to match one measured line of each element, which no shift depends on: Fe 2p3/2 at 706.8 eV from the Fermi level in LaFePO (as given by Kamihara et al., 2008); C 1s at 290.84 eV in CH4 gas (as given by Wang and Chong, 2025); O 1s at 539.9 eV in H2O gas (as given by Ozaki et al., 2016); Cu 2p3/2 at 932.7 eV from the Fermi level in copper (as given by the X-Ray Data Booklet).", "known_errors": "Our lab check was on faces of metals, clean and with atoms or small molecules. r²SCAN missed 19 measured shifts of the substrate's own top atoms by 0.07 eV on average, or 20% of their mean size (RPBE by 0.06 eV and PBEsol by 0.06 eV), and by 0.1 at most, and had the right sign in 15 of the 15 of 0.2 eV or more. It missed 34 binding energies by 0.20 eV on average, or 0.05% (RPBE by 0.26 eV and PBEsol by 0.27 eV), and by 0.7 at most. In a change of those from one species or surface to another it missed by 0.29 eV, or 23% of the changes' mean size. That met our own marks. It had no case like this one, with such a species on this sort of substrate, so these values' errors may be larger. A transition metal's own line in a compound is less sure: r²SCAN missed 6 measured shifts of Ti, Cr, Fe and Co between gases by 0.45 eV on average, or 18% (HSE06 by 0.30 eV). The scale of Fe is set in a metallic crystal, and carries over to other materials less well. On such scales r²SCAN's binding energies of gases were off from measurements by -0.1 to +0.1 eV for Sn, -1.2 to -0.3 eV for Ti, -1.1 to -0.3 eV for Cr, +0.3 to +0.4 eV for Fe and +0.2 to +0.9 eV for Co (at most 0.3%), and no other element was tested. A distance between such a line and another element's has that error too, and shifts between like compounds should be surer. On the molecules by which we chose the PAW files, r²SCAN's shifts differed on average from those of all-electron PySCF, whose whole core relaxes, by 0.02 eV for Fe (1%; 2 molecules; 0.02 eV in the final-state part alone), 0.05 eV for C (1%; 10 molecules; 0.03 eV in the final-state part alone), 0.03 eV for O (2%; 8 molecules; 0.05 eV in the final-state part alone) and 0.09 eV for Cu (16%; 3 molecules; 0.10 eV in the final-state part alone). In tests on Al, Cu or Ru, a line moved by 0.02 eV on average and 0.07 at most with the holes twice as far apart, at the same coverage (6 holes, in PBEsol); by 0.01 eV on average and 0.02 at most with a finer k-mesh (6 holes, in PBEsol); by 0.04 eV on average and 0.14 at most with a cutoff of 600 eV and exact projectors (6 holes, in r²SCAN). At the top of a tall species the holes' distance moved one by 0.11 eV. No thicker slab of a metal was tested. No shift of a surface species from a free molecule was checked against measurements, and such a one also has the error of the face's vacuum level. The lines are for this coverage, and include the field of the species in the other cells. In three PBEsol tests outside metals, a quarter of the coverage moved a line by 0.14 to 0.37 eV, or 14 to 27% of the species' change to the vacuum level. A line also depends on its structure: bonds 0.02 Å shorter moved one molecule's Hf 4f by 0.22 eV.", "substrate": {"about": "Its own lines are of a hole in a supercell of 64 atoms of the bulk crystal, at the slab's calculated lattice. The scales' crystals have lattices of their own, so even a pure metal's line can differ a little from the one that sets its scale.", "binding_energy_eV": {"Cu 2p3/2": {"r²SCAN": 932.8, "RPBE": 932.81, "PBEsol": 932.81}}, "clean_face's_work_function_eV": {"r²SCAN": 4.85, "RPBE": 4.61, "PBEsol": 4.92}, "work_function_with_the_species_in_r²SCAN_eV": 5.48}, "lines": [{"line": "Fe 2p3/2", "atom": "Fe1", "which_is": "Fe in C4FeO4, bonded to 4 C, and to 3 Cu of the surface", "atoms_like_it_with_itself": 1, "bond_lengths_ang": {"C": [1.76, 1.76, 1.81, 1.82], "surface Cu": [2.49, 2.49, 2.64]}, "height_over_the_clean_face's_outermost_heavy_atom_ang": 2.1, "binding_energy_eV": {"r²SCAN": 707.96, "RPBE": 707.9, "PBEsol": 707.88}, "shifts": [{"from": "free Fe(CO)5's Fe bonded to 5 C", "eV": {"r²SCAN": -3.4, "RPBE": -3.44, "PBEsol": -3.27}, "initial-state_part_in_r²SCAN_eV": -0.61, "final-state_part_in_r²SCAN_eV": -2.79}], "in_r²SCAN": {"bader_charge_without_and_with_the_hole_e": [0.6, 0.49], "species'_gain_of_bader_electrons_with_the_hole": 0.91, "correction_for_the_hole's_images_already_included_eV": -0.01}}, {"line": "C 1s", "atom": "C2", "which_is": "C in CO, bonded to O, and to 3 Cu of the surface", "atoms_like_it_with_itself": 1, "bond_lengths_ang": {"O": [1.16], "surface Cu": [2.01, 2.02, 2.06]}, "height_over_the_clean_face's_outermost_heavy_atom_ang": 1.5, "binding_energy_eV": {"r²SCAN": 285.66, "RPBE": 285.57, "PBEsol": 285.8}, "shifts": [{"from": "free Fe(CO)5's C bonded to O and Fe (the mean of 5 such atoms, at 293.97 eV in r²SCAN, which lie from 293.77 to 294.26)", "eV": {"r²SCAN": -3.45, "RPBE": -3.45, "PBEsol": -3.25}, "initial-state_part_in_r²SCAN_eV": -0.01, "final-state_part_in_r²SCAN_eV": -3.44}], "in_r²SCAN": {"bader_charge_without_and_with_the_hole_e": [0.73, 0.04], "species'_gain_of_bader_electrons_with_the_hole": 1.17, "correction_for_the_hole's_images_already_included_eV": 0.0}}, {"line": "O 1s", "atom": "O3", "which_is": "O in C4FeO4, bonded to C", "atoms_like_it_with_itself": 4, "bond_lengths_ang": {"C": [1.17]}, "height_over_the_clean_face's_outermost_heavy_atom_ang": 2.5, "binding_energy_eV": {"r²SCAN": 531.63, "RPBE": 531.59, "PBEsol": 531.68}, "shifts": [{"from": "free Fe(CO)5's O bonded to C (the mean of 5 such atoms, at 540.09 eV in r²SCAN, which lie from 539.90 to 540.36)", "eV": {"r²SCAN": -3.61, "RPBE": -3.66, "PBEsol": -3.49}, "initial-state_part_in_r²SCAN_eV": -0.67, "final-state_part_in_r²SCAN_eV": -2.94}], "in_r²SCAN": {"bader_charge_without_and_with_the_hole_e": [-1.16, -0.75], "species'_gain_of_bader_electrons_with_the_hole": 0.82, "range_of_the_like_atoms'_initial-state_shifts_from_this_one_eV": [-0.02, 0.19], "correction_for_the_hole's_images_already_included_eV": -0.01}}, {"line": "C 1s", "atom": "C4", "which_is": "C in C4FeO4, bonded to O and Fe, and to Cu of the surface", "atoms_like_it_with_itself": 2, "bond_lengths_ang": {"O": [1.17], "Fe": [1.82], "surface Cu": [2.11]}, "height_over_the_clean_face's_outermost_heavy_atom_ang": 2.1, "binding_energy_eV": {"r²SCAN": 285.82, "RPBE": 285.71, "PBEsol": 285.91}, "shifts": [{"from": "free Fe(CO)5's C bonded to O and Fe (the mean of 5 such atoms, at 293.97 eV in r²SCAN, which lie from 293.77 to 294.26)", "eV": {"r²SCAN": -3.3, "RPBE": -3.31, "PBEsol": -3.13}, "initial-state_part_in_r²SCAN_eV": -0.27, "final-state_part_in_r²SCAN_eV": -3.03}], "in_r²SCAN": {"bader_charge_without_and_with_the_hole_e": [0.79, 0.1], "species'_gain_of_bader_electrons_with_the_hole": 0.94, "correction_for_the_hole's_images_already_included_eV": -0.01}}, {"line": "C 1s", "atom": "C5", "which_is": "C in C4FeO4, bonded to O and Fe", "atoms_like_it_with_itself": 2, "bond_lengths_ang": {"O": [1.15], "Fe": [1.76]}, "height_over_the_clean_face's_outermost_heavy_atom_ang": 2.7, "binding_energy_eV": {"r²SCAN": 286.04, "RPBE": 285.89, "PBEsol": 286.07}, "shifts": [{"from": "free Fe(CO)5's C bonded to O and Fe (the mean of 5 such atoms, at 293.97 eV in r²SCAN, which lie from 293.77 to 294.26)", "eV": {"r²SCAN": -3.08, "RPBE": -3.13, "PBEsol": -2.97}, "initial-state_part_in_r²SCAN_eV": -0.51, "final-state_part_in_r²SCAN_eV": -2.57}], "in_r²SCAN": {"bader_charge_without_and_with_the_hole_e": [0.92, 0.28], "species'_gain_of_bader_electrons_with_the_hole": 0.86, "correction_for_the_hole's_images_already_included_eV": -0.02}}, {"line": "O 1s", "atom": "O6", "which_is": "O in CO, bonded to C", "atoms_like_it_with_itself": 1, "bond_lengths_ang": {"C": [1.16]}, "height_over_the_clean_face's_outermost_heavy_atom_ang": 2.6, "binding_energy_eV": {"r²SCAN": 531.38, "RPBE": 531.37, "PBEsol": 531.46}, "shifts": [{"from": "free Fe(CO)5's O bonded to C (the mean of 5 such atoms, at 540.09 eV in r²SCAN, which lie from 539.90 to 540.36)", "eV": {"r²SCAN": -3.85, "RPBE": -3.88, "PBEsol": -3.71}, "initial-state_part_in_r²SCAN_eV": -0.34, "final-state_part_in_r²SCAN_eV": -3.51}], "in_r²SCAN": {"bader_charge_without_and_with_the_hole_e": [-1.06, -0.72], "species'_gain_of_bader_electrons_with_the_hole": 1.01, "correction_for_the_hole's_images_already_included_eV": 0.0}}, {"line": "Cu 2p3/2", "atom": "Cu7", "which_is": "surface Cu bonded to 9 Cu, and to C and Fe of the species", "atoms_like_it_with_itself": 2, "bond_lengths_ang": {"Cu": "2.50 to 2.59", "species C": [2.11], "species Fe": [2.49]}, "height_over_the_clean_face's_outermost_heavy_atom_ang": 0.0, "binding_energy_eV": {"r²SCAN": 932.96, "RPBE": 932.96, "PBEsol": 932.97}, "shifts": [{"from": "the substrate's own line", "eV": {"r²SCAN": 0.16, "RPBE": 0.15, "PBEsol": 0.16}, "initial-state_part_in_r²SCAN_eV": 0.23, "final-state_part_in_r²SCAN_eV": -0.07}], "in_r²SCAN": {"bader_charge_without_and_with_the_hole_e": [0.04, 0.54], "correction_for_the_hole's_images_already_included_eV": 0.0}}, {"line": "Cu 2p3/2", "atom": "Cu8", "which_is": "surface Cu bonded to 9 Cu, and to C of the species", "atoms_like_it_with_itself": 3, "bond_lengths_ang": {"Cu": "2.50 to 2.56", "species C": [2.02]}, "height_over_the_clean_face's_outermost_heavy_atom_ang": 0.1, "binding_energy_eV": {"r²SCAN": 933.01, "RPBE": 933.01, "PBEsol": 933.01}, "shifts": [{"from": "the substrate's own line", "eV": {"r²SCAN": 0.21, "RPBE": 0.2, "PBEsol": 0.2}, "initial-state_part_in_r²SCAN_eV": 0.29, "final-state_part_in_r²SCAN_eV": -0.08}], "in_r²SCAN": {"bader_charge_without_and_with_the_hole_e": [0.1, 0.56], "range_of_the_like_atoms'_initial-state_shifts_from_this_one_eV": [-0.14, 0.03], "correction_for_the_hole's_images_already_included_eV": 0.0}}, {"line": "Cu 2p3/2", "atom": "Cu9", "which_is": "surface Cu bonded to 9 Cu, and to Fe of the species", "atoms_like_it_with_itself": 1, "bond_lengths_ang": {"Cu": "2.51 to 2.57", "species Fe": [2.64]}, "height_over_the_clean_face's_outermost_heavy_atom_ang": 0.1, "binding_energy_eV": {"r²SCAN": 932.6, "RPBE": 932.6, "PBEsol": 932.59}, "shifts": [{"from": "the substrate's own line", "eV": {"r²SCAN": -0.2, "RPBE": -0.21, "PBEsol": -0.22}, "initial-state_part_in_r²SCAN_eV": -0.25, "final-state_part_in_r²SCAN_eV": 0.05}], "in_r²SCAN": {"bader_charge_without_and_with_the_hole_e": [0.03, 0.53], "correction_for_the_hole's_images_already_included_eV": 0.0}}], "agreement_of_the_functionals": {"shifts_whose_sign_they_agree_on": 9, "shifts_whose_sign_they_disagree_on": 0, "their_mean_span": "0.12 eV, or 5% of the shifts' mean size"}, "clean_face's_top_atoms'_binding_energies_in_r²SCAN_eV": ["Cu bonded to 9 Cu, 0.0 Å deep: 932.48", "Cu bonded to 12 Cu, 2.0 Å deep: 932.77"], "structure": {"about": "In Å, with z along the outward normal. The atoms with lines are numbered, and the rest of the species and the slab's nearest atoms follow.", "cell_ang": [[10.07, 0.0, 0.0], [-5.035, 8.721, 0.0], [0.0, 0.0, 21.0]], "atoms": ["Fe1 0.00 0.00 0.00", "C2 -0.02 4.19 -0.63", "O3 2.89 0.32 0.35", "C4 -1.79 0.31 -0.01", "C5 -0.03 -1.65 0.62", "O6 -0.02 4.18 0.54", "Cu7 1.27 0.51 -2.07", "Cu8 -1.28 4.85 -2.05", "Cu9 -0.02 -1.69 -2.03", "O -0.05 -2.67 1.14", "C 0.03 0.89 1.52", "O 0.05 1.44 2.52", "C 1.80 0.22 -0.05", "O -2.87 0.46 0.42", "Cu 1.24 4.85 -2.05", "Cu -0.02 2.65 -2.00", "Cu -1.31 0.51 -2.05", "Cu 2.50 1.21 -4.14", "Cu -2.53 7.01 -2.14", "Cu 3.78 0.50 -2.13", "Cu -2.57 2.69 -2.15", "Cu 1.23 -3.87 -2.12", "Cu -2.52 5.57 -4.14", "Cu -0.01 1.23 -4.12", "Cu 2.53 2.70 -2.15", "Cu -1.28 -3.87 -2.12", "Cu -2.55 -1.71 -2.14", "Cu 1.24 -0.95 -4.14", "Cu -0.02 -3.12 -4.13", "Cu -0.02 7.05 -2.14", "Cu -1.26 -0.95 -4.13", "Cu -1.25 3.39 -4.14", "Cu -0.01 5.57 -4.16", "Cu 6.25 0.50 -2.13", "Cu 1.24 3.39 -4.14", "Cu -1.28 7.76 -4.15", "Cu -3.79 3.41 -4.16", "Cu -2.54 -3.15 -4.13"]}, "run_times": ["the ground state of a slab in VASP, in PBEsol and then RPBE and then r²SCAN (75 atoms): 2,633 s on 16 vCPUs (AMD EPYC).", "a core hole of a slab in VASP, in PBEsol and then RPBE and then r²SCAN, 9 runs (75 atoms): 1,930 to 4,016 s each on 16 vCPUs (AMD EPYC, Intel Xeon)."]}